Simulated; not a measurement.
{"formula": "Mn2RuZnN", "space_group": "P4/mmm", "property": "relaxed structure and formation energy", "method": {"name": "r²SCAN", "program": "dft", "known_error": "On magnetic metals in our tests, it missed measured formation enthalpies by 0.08 eV per atom and volumes by 2% on average. Its competing phases and elements may have used any of our builds. Put on one zero, their energies agreed within 0.13 meV per atom in nine of ten, but about one magnetic run in fifty ended in another state."}, "notes": ["A learned potential took the relaxation's first steps, and DFT finished it. No distortion of lower symmetry was looked for, except any that an order of spins or orbitals brings, so the crystal may be unstable against one.", "The hull is built from a list of measured and predicted phases of these elements, in the same method. Most of those were relaxed by a learned potential and then loosely by DFT, which in a few left the potential's cell as it was.", "In our tests the cohesive energies of 22 transition metals missed by 0.4 eV per atom on average, and a compound carries its elements' errors in proportion.", "The states at the Fermi level are averaged over about 0.1 eV.", "Our list of phases has no other structure of this formula, so none was compared.", "r²SCAN can give a metal moments that are too large, or that the real one lacks, and can choose the wrong order.", "r²SCAN's large moments on Mn made several metals' volumes over 5% too large in our tests."], "values": {"formation_energy_eV_per_atom": -0.286, "energy_above_hull_meV_per_atom": 78, "cohesive_energy_eV_per_atom": 4.09, "band_gap_eV": 0.0, "states_at_fermi_level_per_eV_per_atom": 0.61, "unenhanced_sommerfeld_coefficient_mJ_per_K2_per_mol_of_atoms": 1.44, "density_g_per_cm3": 7.87, "volume_Å3_per_atom": 12.26, "magnetic_order": "antiferromagnetic", "kind_of_order_is_decided_in_this_method": true, "net_moment_μB_per_formula_unit": 0.0, "dimensions_of_bonding": 3, "is_polar": false, "nearest_neighbours_Å": {"Mn–N": 1.95, "Ru–N": 2.02, "Ru–Zn": 2.75}, "neighbours": {"Mn": "2 N at 1.95 Å (180° apart), 4 Mn at 2.75 Å, 4 Ru at 2.81 Å and 4 Zn at 2.81 Å", "Ru": "2 N at 2.02 Å (180° apart), 4 Zn at 2.75 Å and 8 Mn at 2.81 Å", "Zn": "4 Ru at 2.75 Å and 8 Mn at 2.81 Å [cuboctahedron]", "N": "4 Mn at 1.95 Å and 2 Ru at 2.02 Å [NMn₄Ru₂ octahedron]"}, "shortest_distances_of_other_pairs_Å": {"Ru–Ru": 3.89, "Zn–Zn": 3.89}, "lowest_mixture_of_other_formulas": [{"formula": "Mn3N2", "space_group": "I4/mmm", "share_of_atoms": 0.5, "formation_energy_eV_per_atom": -0.585, "structure_is_from": "the Materials Project"}, {"formula": "RuZn3", "space_group": "I4/mmm", "share_of_atoms": 0.267, "formation_energy_eV_per_atom": -0.175, "structure_is_from": "the Materials Project"}, {"formula": "MnRu", "space_group": "Pm-3m", "share_of_atoms": 0.2, "formation_energy_eV_per_atom": -0.122, "structure_is_by_analogy": true}, {"formula": "Ru", "share_of_atoms": 0.033}], "energy_above_that_mixture_meV_per_atom": 78}, "structure": {"cell": {"a": 3.892, "c": 4.046}, "sites": [["Mn", "2e", 0, 0.5, 0.5], ["Ru", "1a", 0, 0, 0], ["Zn", "1c", 0.5, 0.5, 0], ["N", "1b", 0, 0, 0.5]], "relaxed_in": "r²SCAN", "before_relaxation": {"source": "a calculated one from the Alexandria database", "space_group": "P4/mmm", "cell": {"a": 3.801, "c": 4.053}, "sites": [["Mn", "2e", 0, 0.5, 0.5], ["Ru", "1a", 0, 0, 0], ["Zn", "1c", 0.5, 0.5, 0], ["N", "1b", 0, 0, 0.5]]}}, "notes_on_the_results": {"notes": ["The formation energy is relative to antiferromagnetic δ-Mn (lower in r²SCAN than its usual form), hcp Ru, hcp Zn and N₂ molecules."]}, "run_times": {"relaxation_and_ground_state": ["The learned potential PET-OMat, first guess at the structure, which DFT may not use (5 atoms): 8 s on 4 vCPUs (Intel Xeon).", "r²SCAN single point, 12 runs (spin-polarised): from 10 s (5 atoms, 150 k-points) to 57 s (10 atoms, 726 k-points) on 4 vCPUs (Intel Xeon), summing to 4.8 min.", "r²SCAN single point, 2 runs (20 atoms, spin-polarised, light settings): 9 s (180 k-points) and 11 s (192 k-points) on 16 vCPUs (AMD EPYC).", "r²SCAN relaxation (5 atoms, 640 k-points, spin-polarised, 6 steps): 29 s on 4 vCPUs (Intel Xeon).", "r²SCAN relaxation, 4 runs (spin-polarised): from 8 s (5 atoms, 1,400 k-points, 4 steps) to 16 s (10 atoms, 7×7×7 k-mesh, 7 steps) on 16 vCPUs (AMD EPYC), summing to 50 s.", "r²SCAN single point with band energies (10 atoms, 726 k-points, bands at 186 k-points, spin-polarised): 13 s on 16 vCPUs (AMD EPYC).", "Together these used 44 vCPU-minutes."]}}